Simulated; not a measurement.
{"formula": "MgTi3Rh4", "space_group": "R-3m", "property": "orbital make-up of the electronic states", "method": {"name": "r²SCAN, with Löwdin's projections of the states", "program": "our DFT code", "known_error": "In our tests on 61 crystals, our DFT code and VASP agreed within 0.05 eV on a centre and 1 point on a share nine times in ten, but another choice of orbitals often changes a share by 10 to 60% of itself, and typically moves a centre by 0.1 eV, or by 0.3 for an early metal's d and 0.7 for a metal's p."}, "notes": ["Our DFT code projects the states on free atoms' orbitals, made orthogonal by Löwdin's method, and our own script averages over energy, so counts and shares are approximate.", "A shell's centre is the mean energy of the middle 80% of its filled states, over all its element's atoms, and its marks are the means around their 10% and 90% points. Its count includes its share of the bonds, so a formally empty shell has one too.", "Energies are from the Fermi level, and states are counted down to −12 eV, or −17 for Ti 3d. A shell may have gaps between its marks, so its centre is a mean and needn't be a level. Weight in a distant band can pull a mark far out, and the centre too.", "Densities of states are of both spins, and are converged to about 5%, except beside narrow peaks and in dips. Those at the Fermi level are averaged over about 0.1 eV, so beside a steep edge they take in its tail.", "The rest of the states lies in shells that aren't named, such as most elements' outer s, or in no orbital, as between the atoms. Most metals' empty p shells aren't projected on, so their neighbours' counts and shares take in part of that weight."], "values": {"filled_shells": {"Ti 3d": {"electrons_per_atom": 2.8, "centre_eV": -3.01, "lower_mark_eV": -5.0, "upper_mark_eV": -0.5}, "Rh 4d": {"electrons_per_atom": 8.4, "centre_eV": -3.51, "lower_mark_eV": -5.0, "upper_mark_eV": -1.9}}, "states_at_the_fermi_level_per_eV_per_atom": 1.14, "mean_states_per_eV_per_atom_in_ranges_from_the_fermi_level": {"−1.5 to 0 eV": 0.38, "−0.3 to 0 eV": 0.66, "0 to 0.3 eV": 1.33, "0 to 1.5 eV": 1.5}, "shares_at_the_fermi_level_percent": {"Ti 3d": 53, "Rh 4d": 37, "the rest": 11}, "states_at_the_fermi_level_per_eV_per_atom_of_its_element": {"Ti 3d": 1.6, "Rh 4d": 0.84}}, "structure": {"cell": {"a": 4.367, "c": 21.401}, "sites": [["Mg", "3a", 0, 0, 0], ["Ti", "3b", 0, 0, 0.5], ["Ti", "6c", 0, 0, 0.2527], ["Rh", "6c", 0, 0, 0.129], ["Rh", "6c", 0, 0, 0.3789]], "relaxed_in": "r²SCAN", "starting_structure": "a calculated one from the Alexandria database"}, "ground_state": {"method": "r²SCAN", "program": "our DFT code", "energy_above_hull_meV_per_atom": 22, "magnetic_order": "none"}, "notes_on_the_results": {"notes": ["Within 1.5 eV of the Fermi level the density of states, per eV and atom and averaged over about 0.1 eV, is highest (1.78) at +1.05 eV. Within 1.5 eV of the Fermi level it is lowest (0.15) at −0.75 eV."]}, "run_times": {"this_property": ["Our DFT code, r²SCAN single point with density of states (8 atoms, 10×10×10 k-mesh, 18×18×18 k-mesh for the density of states): 27 s on 16 vCPUs (AMD EPYC)."]}}